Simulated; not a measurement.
{"formula": "Ca3In2P4", "space_group": "Pnnm", "property": "band gap under pressure", "method": {"name": "r²SCAN, from cells of slightly less and more volume with the shape and atoms relaxed, at 0 K", "program": "dft", "known_error": "In our tests of r²SCAN on nine mostly stiff crystals without moments, the gap's dE/d ln V was on average 1.0 eV from the measured one and its dE/dP 7 meV per GPa, though a soft crystal's error per GPa can be many times that."}, "notes": ["The remaining notes are on the crystal's structure and ground state.", "The gap in r²SCAN is typically 20 to 30% too narrow, by our tests."], "caution": "Some of these results are doubtful; see the notes after them.", "values": {"gap_slope_with_pressure_meV_per_GPa": null, "gap_slope_with_log_volume_eV": null, "least_direct_gap_slope_with_log_volume_eV": null, "hydrostatic_bulk_modulus_GPa": 53.0}, "structure": {"cell": {"a": 6.523, "b": 15.802, "c": 4.188}, "sites": [["Ca", "2a", 0, 0, 0], ["Ca", "4g", 0.2711, 0.1953, 0], ["In", "4g", 0.1374, 0.4116, 0], ["P", "4g", 0.2363, 0.8283, 0], ["P", "4g", 0.2528, 0.569, 0]], "relaxed_in": "r²SCAN", "starting_structure": "a calculated one from the Alexandria database"}, "ground_state": {"method": "r²SCAN", "program": "dft", "energy_above_hull_meV_per_atom": 0, "band_gap_eV": 1.15, "magnetic_order": "none"}, "notes_on_the_results": {"notes": ["With 2% less and more volume (steps of 0.02 in ln V), and the shape and atoms relaxed, the pressure changes by +1.11 and −1.01 GPa, which is a bulk modulus of 53.0 GPa. Each 1% of volume changes a by 0.55%, b by 0.27% and c by 0.18%.", "The r²SCAN gap changes by −33 meV when squeezed and by +25 meV when stretched. Those make no single slope. The squeezed side alone gives a dE/d ln V of 1.66 eV and the stretched side 1.25, and neither counts as a result.", "The least direct gap changes by −33 meV when squeezed and by +25 meV when stretched. Those make no single slope. The squeezed side alone gives a dE/d ln V of 1.66 eV and the stretched side 1.25, and neither counts as a result.", "The remaining notes are on the crystal's structure and ground state.", "Learned potentials relaxed some other structures of this formula and put them higher, and DFT didn't calculate them, so one may still be lower."]}, "run_times": {"this_property": ["r²SCAN relaxation in a fixed cell, 8 runs (18 atoms, 100 k-points): from 11 s (1 step) to 44 s (5 steps) on 16 vCPUs (AMD EPYC), summing to 3.1 min.", "r²SCAN single point with band energies, 3 runs (18 atoms, 24 k-points, bands at 34 k-points): 11 to 14 s each on 16 vCPUs (AMD EPYC), summing to 36 s.", "Together these used 59 vCPU-minutes."]}}